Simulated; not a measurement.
{"formula": "Th4GeAsS2", "space_group": "P2/m", "property": "plasma frequency and Fermi velocity", "method": {"name": "r²SCAN+rVV10", "program": "The DFT code and BoltzTraP2 26.3.1", "known_error": "In our tests on 28 metals, its plasma frequencies missed the measured ones by 13% in the median and were mostly too high, most of all in the magnets Fe and FeSn, at 1.7 and 2.6 times the measured."}, "notes": ["BoltzTraP2 interpolated the bands from 2132 irreducible k-points. The sums over the Fermi surface are at 300 K, without spin–orbit coupling. The plasma frequency is Drude's, unscreened. All electrons are taken to have one mean free path λ, which isn't calculated. Correlations that make electrons heavier are left out."], "structure": {"cell": {"a": 7.113, "b": 4.183, "c": 7.251, "beta": 109.83}, "sites": [["Th", "2m", 0.2594, 0, 0.7557], ["Th", "2n", 0.258, 0.5, 0.2503], ["Ge", "1a", 0, 0, 0], ["As", "1f", 0, 0.5, 0.5], ["S", "1e", 0.5, 0.5, 0], ["S", "1g", 0.5, 0, 0.5]], "relaxed_in": "r²SCAN+rVV10", "starting_structure": "a calculated one from the Alexandria database"}, "values": {"plasma_frequency_eV": 4.12, "rms_fermi_velocity_1e5_m_per_s": 5.38, "resistivity_times_mean_free_path_1e-16_ohm_m2": 16.5, "lowest_plasma_frequency_eV": 3.99, "highest_plasma_frequency_eV": 4.22, "resistivity_times_mean_free_path_along_best_axis_1e-16_ohm_m2": 15.8, "resistivity_times_mean_free_path_along_worst_axis_1e-16_ohm_m2": 17.5}, "ground_state": {"method": "r²SCAN+rVV10", "program": "dft", "energy_above_hull_meV_per_atom": 3, "magnetic_order": "none"}, "notes_on_the_results": {"notes": ["The plasma frequency is 4.22 eV at 15° from c, 4.15 along b and 3.99 at 15° from the normal to the bc plane, with a root mean square of 4.12. On their own k-mesh, these sums have 0.57 states per eV and atom at the Fermi level.", "The resistivity times λ is 15.8 × 10⁻¹⁶ Ω m² at 8° from c, 16.1 along b and 17.5 at 8° from the normal to the bc plane, with a harmonic mean of 16.5."]}, "run_times": {"this_property": ["r²SCAN+rVV10 single point with band energies, 7 runs (8 atoms, 240 k-points): from 12 s (bands at 110 k-points) to 2.6 min (bands at 2,132 k-points) on 16 vCPUs (Intel Xeon), summing to 4.3 min.", "BoltzTraP2, band interpolation and Boltzmann transport, 4 runs (8 atoms, 6 bands): from 4 s (110 irreducible k-points) to 18 s (2,132 irreducible k-points) on 4 vCPUs (Intel Xeon), summing to 31 s.", "Together these used 72 vCPU-minutes."]}}